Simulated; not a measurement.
{"formula": "La2PtAu2", "space_group": "C2/m", "property": "Bader charges", "method": {"name": "r²SCAN, with Bader's analysis of the density", "program": "our DFT code", "known_error": "In our tests on over 100 crystals, our DFT code's and VASP's mean charges of an element differed by 0.01 e in the median, and by about 0.3 e at most, in perchlorates, where our DFT code's match a calculation with all the electrons."}, "notes": ["Sites are numbered by element in the order of the structure's list, and are given only where an element's atoms differ by 0.05 e or more.", "A Bader charge is not an oxidation state: in a salt it's usually smaller, and in an alloy it also counts how the atoms share the space.", "Our own script averages the atoms' charges, and gives any maximum of the density on a bond between two like atoms of a non-metal or metalloid to those atoms.", "Electrons between the atoms, as in an electride, count as an atom's unless the density has a maximum there.", "The values leave out spin–orbit coupling."], "structure": {"cell": {"a": 11.166, "b": 4.144, "c": 11.896, "beta": 113.01}, "sites": [["La", "4i", 0.0368, 0, 0.3498], ["La", "4i", 0.1873, 0, 0.1151], ["Pt", "4i", 0.294, 0, 0.6979], ["Au", "4i", 0.3647, 0, 0.4312], ["Au", "4i", 0.4589, 0, 0.108]], "relaxed_in": "r²SCAN", "starting_structure": "a calculated one from the Alexandria database"}, "values": {"mean_charges_e": {"La": 1.6, "Pt": -1.12, "Au": -1.04}, "charges_of_unlike_sites_e": {"La1": 1.64, "La2": 1.56, "Au1": -0.81, "Au2": -1.27}, "mean_basin_volumes_Å3": {"La": 22.2, "Pt": 25.4, "Au": 28.4}}, "ground_state": {"method": "r²SCAN", "program": "our DFT code", "energy_above_hull_meV_per_atom": 28, "magnetic_order": "none"}, "run_times": {"this_property": ["Our DFT code, r²SCAN single point with Bader charges (10 atoms, 400 k-points): 13 s on 16 vCPUs (AMD EPYC)."]}}